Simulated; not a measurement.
{"formula": "Sc3CoGa3Sn2", "space_group": "P-62m", "property": "orbital make-up of the electronic states", "method": {"name": "r²SCAN, with Löwdin's projections of the states", "program": "our DFT code", "known_error": "In our tests on 61 crystals, our DFT code and VASP agreed within 0.05 eV on a centre and 1 point on a share nine times in ten, but another choice of orbitals often changes a share by 10 to 60% of itself, and typically moves a centre by 0.1 eV, or by 0.3 for an early metal's d and 0.7 for a metal's p."}, "notes": ["Our DFT code projects the states on free atoms' orbitals, made orthogonal by Löwdin's method, and our own script averages over energy, so counts and shares are approximate.", "A shell's centre is the mean energy of the middle 80% of its filled states, over all its element's atoms, and its marks are the means around their 10% and 90% points. Its count includes its share of the bonds, so a formally empty shell has one too.", "Energies are from the Fermi level, and states are counted down to −12 eV, or −17 for Sc 3d, Ga 4s, Ga 4p, Sn 5s and Sn 5p. A shell may have gaps between its marks, so its centre is a mean and needn't be a level. Weight in a distant band can pull a mark far out, and the centre too.", "Densities of states are of both spins, and are converged to about 5%, except beside narrow peaks and in dips. Those at the Fermi level are averaged over about 0.1 eV, so beside a steep edge they take in its tail.", "The rest of the states lies in shells that aren't named, such as most elements' outer s, or in no orbital, as between the atoms. Most metals' empty p shells aren't projected on, so their neighbours' counts and shares take in part of that weight.", "The d shell of Sc is wide enough to take in part of the neighbours' states, so its weight in the filled states and at the Fermi level can be too high.", "These states are calculated without spin–orbit coupling, which would split Sn 5p.", "The remaining notes are on the crystal's structure and ground state.", "r²SCAN puts the magnetic metals Cr, Fe and Co too low in energy beside many of their compounds, so one that has been made can seem unstable, most of all where that element is among its competing phases."], "structure": {"cell": {"a": 6.982, "c": 4.046}, "sites": [["Sc", "3f", 0.3694, 0, 0], ["Co", "1a", 0, 0, 0], ["Ga", "3g", 0.7782, 0, 0.5], ["Sn", "2d", "1/3", "2/3", 0.5]], "relaxed_in": "r²SCAN", "starting_structure": "a calculated one from the Alexandria database"}, "values": {"filled_shells": {"Sc 3d": {"electrons_per_atom": 1.9, "centre_eV": -2.16, "lower_mark_eV": -6.0, "upper_mark_eV": -0.5}, "Co 3d": {"electrons_per_atom": 7.9, "centre_eV": -1.98, "lower_mark_eV": -3.1, "upper_mark_eV": -1.3}, "Ga 4s": {"electrons_per_atom": 1.1, "centre_eV": -7.13, "lower_mark_eV": -10.2, "upper_mark_eV": -2.6}, "Ga 4p": {"electrons_per_atom": 2.4, "centre_eV": -3.9, "lower_mark_eV": -8.6, "upper_mark_eV": -1.3}, "Sn 5s": {"electrons_per_atom": 1.3, "centre_eV": -8.21, "lower_mark_eV": -10.2, "upper_mark_eV": -4.2}, "Sn 5p": {"electrons_per_atom": 3.1, "centre_eV": -3.14, "lower_mark_eV": -6.9, "upper_mark_eV": -1.2}}, "states_at_the_fermi_level_per_eV_per_atom": 0.37, "mean_states_per_eV_per_atom_in_ranges_from_the_fermi_level": {"−1.5 to 0 eV": 0.45, "−0.3 to 0 eV": 0.26, "0 to 0.3 eV": 0.63, "0 to 1.5 eV": 0.65}, "shares_at_the_fermi_level_percent": {"Sc 3d": 51, "Co 3d": 20, "Ga 4p": 12, "Sn 5p": 7, "Ga 4s": 4, "Sn 5s": 1, "the rest": 5}, "states_at_the_fermi_level_per_eV_per_atom_of_its_element": {"Sc 3d": 0.56, "Co 3d": 0.67, "Ga 4s": 0.041, "Ga 4p": 0.13, "Sn 5s": 0.015, "Sn 5p": 0.12}}, "ground_state": {"method": "r²SCAN", "program": "our DFT code", "energy_above_hull_meV_per_atom": 38, "magnetic_order": "none"}, "notes_on_the_results": {"notes": ["Within 1.5 eV of the Fermi level the density of states, per eV and atom and averaged over about 0.1 eV, is highest (1.12) at −1.30 eV. It stays above half of that from −2.78 to −1.02 eV, which reaches beyond those 1.5 eV. Within 1.5 eV of the Fermi level it is lowest (0.14) at −0.45 eV."]}, "run_times": {"this_property": ["Our DFT code, r²SCAN single point with density of states (9 atoms, 324 k-points, 1,936-point k-mesh for the density of states): 25 s on 16 vCPUs (AMD EPYC)."]}}